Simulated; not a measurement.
{"conductor": "Ir (fcc)", "boundary": "Σ5 (210)[001] symmetric tilt boundary", "disorientation_deg": 36.9, "guest": "Ag", "series": ["The resistance that guests add to the Σ5 (210)[001] symmetric tilt boundary of Ir (fcc)", "The resistance that Ag adds to conductors' grain boundaries"], "method": "Landauer transmission at zero bias between two semi-infinite perfect crystals, from plane-wave PAW DFT in our DFT code, in r²SCAN, PBEsol, LAK (the meta-GGA of Lebeda, Aschebrock and Kümmel) and PBEsol+SOC (with spin–orbit coupling), all on one structure. The junction's potential comes from a slab of 55 atoms, with about 15 Å or more of each crystal, k-points that span 38 Å or more, a Gaussian smearing of 0.1 eV and no search for lower electronic states. Each crystal's potential comes from a bulk run of its own. The plane waves fade out smoothly around 570 eV in r²SCAN, 330 eV in PBEsol, 570 eV in LAK and 330 eV in PBEsol+SOC. The conductance per area, G, is averaged over the electrons' energies at 300 K, with the atoms at rest, and is summed over 1,050 inequivalent k-points in r²SCAN, which the program refined. With G₁ and G₂ the perfect crystals' ballistic conductances, the specific resistance is 1/G − (1/G₁ + 1/G₂)/2, a formula that takes the arriving electrons' directions to be randomised. 1 fΩ m² is 10⁻¹⁵ Ω m². Those sizes and methods are of the cell with 6.05 guests per nm². The clean boundary has the same cutoffs, in its own repeat.", "structure_found_by": "The clean boundary is flat, ordered and at 0 K. 5,099 trials on interatomic potentials, ranked by the learned potential PET-MAD, proposed its forms. r²SCAN relaxed the best in a periodic bicrystal, whose boundaries are about 13 Å apart, and this is the lowest that ended soundly, or the simplest that ties with it. It was then set between two perfect crystals at r²SCAN's lattice, which were held at the offset of that bicrystal's grains, and r²SCAN relaxed the 18 Å between them again, in a slab with about 7 Å or more of each. At 1.21 guests per nm², a learned potential proposed the guest's sites, r²SCAN relaxed 6 of them, and the lowest sound one was taken. Each denser cell starts from that site in a smaller repeat, with no new search, so it needn't be the lowest form at its coverage, and whether it would form wasn't calculated. Every cell was relaxed as a bicrystal with guests at one of its two boundaries, whose grains could part and slide, and then between perfect crystals as the clean one was. The guests are an ordered array, and not a random one. The dilute guest had no moment over 0.1 μB, so no cell has spin.", "tests": "On 15 ordered grain boundaries in 11 conductors, 25 Å of each crystal in the slab changed the resistance by at most 0.5%. Relaxing a region about 10 Å thicker around each of those boundaries changed its resistance by at most 2%. As a second code, SIESTA with TBtrans repeated 200 of our smaller ordered boundaries in PBEsol, on the same structures and by the same formula. Of those, 95 had a guest, and 183 were drawn at random. It gave no result on 2 more. Our DFT code's whole resistance differed from SIESTA's by a median 1.3%, and by at most 20%. In seven null tests, in which the guest was the host's own atom in a shaken supercell, the resistance came within 1.5% of the clean boundary's, and our margin for a real change is twice that. Without the refined run, what the guests add in the main method moved by a median 0.2% of the clean boundary's resistance, and by at most 3%, in 51 cells of 19 cases. A null test at copper's coherent twin was then 3.6% off, so without that run the margin is 7% at a boundary that reflects under a tenth.", "lab_check": "We found no usable measurement of what a known amount of an impurity adds to a boundary's resistance. On elemental metals' clean boundaries this method missed its lab check, as in earlier studies, since real polycrystals resisted up to several times as much.", "the_dilute_site": {"about": "In r²SCAN, PBEsol and RPBE, on r²SCAN's structures, scaled to each method's lattice, at a fixed length and at 0 K. A negative energy favours the boundary over the guest's lowest site in the bulk. In 20 tests, twice the area moved such an energy by about 0.04 eV on average (3 to 6% of the mean size), and by 0.2 eV at most. The lab check above isn't of these energies.", "sort": "in place of Ir", "distance_from_the_boundary's_plane_A": 0.03, "segregation_energy_eV": {"r²SCAN": -1.04, "PBEsol": -0.98, "RPBE": -1.02}}, "by_coverage": [{"guests_per_nm2": 1.21, "guests'_spacing_along_their_rows_and_between_those_A": [8.6, 9.6], "doubts": ["Some of these results are doubtful; see the notes after them."], "results": {"r²SCAN": {"specific_resistance_fOhm_m2": 0.515, "conductance_per_fOhm_m2": 0.9978, "perfect_crystal's_ballistic_conductance_per_fOhm_m2": 2.05, "percent_of_channels_reflected": 51.4, "program's_estimate_of_the_k_sum's_error_in_the_conductance_percent": 0.8}, "PBEsol": {"specific_resistance_fOhm_m2": 0.502, "conductance_per_fOhm_m2": 1.014, "perfect_crystal's_ballistic_conductance_per_fOhm_m2": 2.07, "percent_of_channels_reflected": 50.9, "program's_estimate_of_the_k_sum's_error_in_the_conductance_percent": 0.9}, "LAK": {"specific_resistance_fOhm_m2": 0.549, "conductance_per_fOhm_m2": 0.9582, "perfect_crystal's_ballistic_conductance_per_fOhm_m2": 2.02, "percent_of_channels_reflected": 52.6, "program's_estimate_of_the_k_sum's_error_in_the_conductance_percent": 0.9}, "PBEsol+SOC": {"specific_resistance_fOhm_m2": 0.555, "conductance_per_fOhm_m2": 0.9377, "perfect_crystal's_ballistic_conductance_per_fOhm_m2": 1.95, "percent_of_channels_reflected": 52.0, "program's_estimate_of_the_k_sum's_error_in_the_conductance_percent": 1.0}}, "clean_boundary's_specific_resistance_fOhm_m2": {"r²SCAN": 0.456, "PBEsol": 0.448, "LAK": 0.485, "PBEsol+SOC": 0.496}, "added_resistance_fOhm_m2": {"r²SCAN": 0.059, "PBEsol": 0.054, "LAK": 0.064, "PBEsol+SOC": 0.059}, "added_as_percent_of_the_clean": {"r²SCAN": 13, "PBEsol": 12, "LAK": 13, "PBEsol+SOC": 12}, "agreement": "All 4 methods with a value have it raise the resistance, by 12% to 13%.", "in_r²SCAN": {"guest's_neighbours_within_1.25_times_its_shortest_bonds_A": {"Ir": [2.86, 2.86, 2.88, 2.88, 2.88, 2.88, 2.88, 2.89, 2.89, 2.89, 2.95, 2.95]}, "widening_over_the_clean_boundary_A": 0.03, "grains'_slide_from_the_start_A": 0.02, "largest_change_in_a_distance_under_3.5_A_from_the_start_A": 0.01, "guest's_Bader_charge_e": 0.22}, "notes_on_the_results": {"doubts": ["In r²SCAN and PBEsol and LAK and PBEsol+SOC this cell or the clean one lacks the second, refined self-consistent run, so their difference is less sure."]}}, {"guests_per_nm2": 3.03, "guests'_spacing_along_their_rows_and_between_those_A": [4.7, 7.0], "doubts": ["Some of these results are doubtful; see the notes after them."], "results": {"r²SCAN": {"specific_resistance_fOhm_m2": 0.596, "conductance_per_fOhm_m2": 0.9222, "perfect_crystal's_ballistic_conductance_per_fOhm_m2": 2.05, "percent_of_channels_reflected": 55.0, "program's_estimate_of_the_k_sum's_error_in_the_conductance_percent": 0.8}, "PBEsol": {"specific_resistance_fOhm_m2": 0.577, "conductance_per_fOhm_m2": 0.9418, "perfect_crystal's_ballistic_conductance_per_fOhm_m2": 2.06, "percent_of_channels_reflected": 54.3, "program's_estimate_of_the_k_sum's_error_in_the_conductance_percent": 0.8}, "LAK": {"specific_resistance_fOhm_m2": 0.639, "conductance_per_fOhm_m2": 0.8811, "perfect_crystal's_ballistic_conductance_per_fOhm_m2": 2.02, "percent_of_channels_reflected": 56.3, "program's_estimate_of_the_k_sum's_error_in_the_conductance_percent": 0.8}, "PBEsol+SOC": {"specific_resistance_fOhm_m2": 0.638, "conductance_per_fOhm_m2": 0.8699, "perfect_crystal's_ballistic_conductance_per_fOhm_m2": 1.96, "percent_of_channels_reflected": 55.5, "program's_estimate_of_the_k_sum's_error_in_the_conductance_percent": 0.9}}, "clean_boundary's_specific_resistance_fOhm_m2": {"r²SCAN": 0.456, "PBEsol": 0.448, "LAK": 0.485, "PBEsol+SOC": 0.496}, "added_resistance_fOhm_m2": {"r²SCAN": 0.141, "PBEsol": 0.129, "LAK": 0.155, "PBEsol+SOC": 0.142}, "added_as_percent_of_the_clean": {"r²SCAN": 31, "PBEsol": 29, "LAK": 32, "PBEsol+SOC": 29}, "agreement": "All 4 methods with a value have it raise the resistance, by 29% to 32%.", "in_r²SCAN": {"guest's_neighbours_within_1.25_times_its_shortest_bonds_A": {"Ir": [2.85, 2.85, 2.87, 2.87, 2.88, 2.88, 2.89, 2.89, 2.92, 2.92, 2.96, 2.96]}, "widening_over_the_clean_boundary_A": 0.08, "grains'_slide_from_the_start_A": 0.03, "largest_change_in_a_distance_under_3.5_A_from_the_start_A": 0.09, "guest's_Bader_charge_e": 0.23}, "notes_on_the_results": {"doubts": ["In r²SCAN and PBEsol and LAK and PBEsol+SOC this cell or the clean one lacks the second, refined self-consistent run, so their difference is less sure."]}}, {"guests_per_nm2": 6.05, "guests'_spacing_along_their_rows_and_between_those_A": [3.8, 4.3], "doubts": ["Some of these results are doubtful; see the notes after them."], "results": {"r²SCAN": {"specific_resistance_fOhm_m2": 0.843, "conductance_per_fOhm_m2": 0.7516, "perfect_crystal's_ballistic_conductance_per_fOhm_m2": 2.05, "percent_of_channels_reflected": 63.4, "program's_estimate_of_the_k_sum's_error_in_the_conductance_percent": 0.8}, "PBEsol": {"specific_resistance_fOhm_m2": 0.804, "conductance_per_fOhm_m2": 0.7768, "perfect_crystal's_ballistic_conductance_per_fOhm_m2": 2.07, "percent_of_channels_reflected": 62.4, "program's_estimate_of_the_k_sum's_error_in_the_conductance_percent": 0.8}, "LAK": {"specific_resistance_fOhm_m2": 0.927, "conductance_per_fOhm_m2": 0.7034, "perfect_crystal's_ballistic_conductance_per_fOhm_m2": 2.02, "percent_of_channels_reflected": 65.2, "program's_estimate_of_the_k_sum's_error_in_the_conductance_percent": 0.8}, "PBEsol+SOC": {"specific_resistance_fOhm_m2": 0.871, "conductance_per_fOhm_m2": 0.7239, "perfect_crystal's_ballistic_conductance_per_fOhm_m2": 1.96, "percent_of_channels_reflected": 63.0, "program's_estimate_of_the_k_sum's_error_in_the_conductance_percent": 0.9}}, "clean_boundary's_specific_resistance_fOhm_m2": {"r²SCAN": 0.456, "PBEsol": 0.448, "LAK": 0.485, "PBEsol+SOC": 0.496}, "added_resistance_fOhm_m2": {"r²SCAN": 0.387, "PBEsol": 0.356, "LAK": 0.442, "PBEsol+SOC": 0.374}, "added_as_percent_of_the_clean": {"r²SCAN": 85, "PBEsol": 79, "LAK": 91, "PBEsol+SOC": 75}, "agreement": "All 4 methods with a value have it raise the resistance, by 75% to 91%.", "in_r²SCAN": {"guest's_neighbours_within_1.25_times_its_shortest_bonds_A": {"Ir": [2.83, 2.83, 2.86, 2.86, 2.86, 2.86, 2.95, 2.95, 2.95, 2.95, 2.99, 2.99]}, "widening_over_the_clean_boundary_A": 0.17, "grains'_slide_from_the_start_A": 0.02, "largest_change_in_a_distance_under_3.5_A_from_the_start_A": 0.07, "guest's_Bader_charge_e": 0.22}, "notes_on_the_results": {"doubts": ["In r²SCAN and PBEsol and LAK and PBEsol+SOC this cell or the clean one lacks the second, refined self-consistent run, so their difference is less sure."]}}], "the_boundary": {"about": "In r²SCAN, for the clean boundary in the periodic bicrystal. A bond joins atoms within 3.28 Å. An atom is disturbed if its neighbours lie, as a root mean square, over a tenth of the shortest bond from their places in either grain.", "lattice_constants_A": [3.845, 3.845, 3.845], "energy_J_m2": 1.634, "excess_volume_A3_per_A2": 0.4, "repeat's_area_A2": 16.5, "the_boundary's_plane_is": "a mirror", "disturbed_atoms_per_nm2": 30.3, "net_bonds_missing_per_nm2": 18.2, "shortest_distances_A": {"bicrystal": {"Ir–Ir": 2.41}, "bulk": {"Ir–Ir": 2.72}}}, "structure_at_6.05_guests_per_nm2": {"guest's_place_among_the_atoms_between_counted_from_0": 10, "repeat_in_the_plane_A": [[3.845, 0.0, 0.0], [1.9225, 4.2988, 0.0]], "lower_crystal": {"fills_the_heights_below_A": 4.038, "vectors_A": [[-3.845, 0.0, 0.0], [-1.9225, -4.2988, 0.0], [-1.9225, -1.7195, 0.8598]], "atoms_A": [["Ir", 3.844, 1.283, 7.047]]}, "atoms_between_A": [["Ir", 3.844, 2.148, 4.46], ["Ir", 1.921, 0.419, 5.34], ["Ir", 1.921, 3.004, 6.18], ["Ir", 3.844, 1.296, 7.022], ["Ir", 3.844, 3.868, 7.919], ["Ir", 1.922, 2.148, 8.757], ["Ir", 3.844, 0.437, 9.615], ["Ir", 3.844, 3.015, 10.51], ["Ir", 1.922, 1.243, 11.281], ["Ir", 1.922, 3.834, 12.155], ["Ag", 3.844, 2.095, 13.353], ["Ir", 1.921, 3.834, 14.55], ["Ir", 1.922, 1.243, 15.424], ["Ir", 3.844, 3.015, 16.195], ["Ir", 3.844, 0.438, 17.09], ["Ir", 1.922, 2.149, 17.949], ["Ir", 3.844, 3.869, 18.786], ["Ir", 3.844, 1.297, 19.683], ["Ir", 1.922, 3.005, 20.525], ["Ir", 1.922, 0.42, 21.366], ["Ir", 3.844, 2.149, 22.245]], "upper_crystal": {"fills_the_heights_above_A": 22.668, "vectors_A": [[3.845, 0.0, 0.0], [1.9225, 4.2988, 0.0], [1.9225, 1.7195, 0.8598]], "atoms_A": [["Ir", 1.922, 3.003, 20.518]]}}, "run_times": ["r²SCAN relaxation between two leads, in our DFT code, 2 runs (37 atoms): 56 to 177 s each on 16 vCPUs (AMD EPYC, AMD EPYC 9755).", "r²SCAN relaxation of a bicrystal and its third vector, in our DFT code (150 atoms): 285 s on 32 vCPUs (AMD EPYC).", "r²SCAN relaxation of a bicrystal and its third vector, in our DFT code (150 atoms): 14 s on one H100.", "r²SCAN relaxation between two leads, in our DFT code, 2 runs (74 to 185 atoms): 245 to 956 s each on 32 vCPUs (Intel Xeon).", "r²SCAN transmission in our DFT code, 2 runs (110 to 275 atoms): 103 to 612 s each on one H100.", "PBEsol transmission in our DFT code, 2 runs (110 to 275 atoms): 76 to 363 s each on one H100.", "LAK transmission in our DFT code, 2 runs (110 to 275 atoms): 110 to 611 s each on one H100.", "PBEsol+SOC transmission in our DFT code, 3 runs (55 to 275 atoms): 148 to 3,214 s each on one H100.", "r²SCAN transmission in our DFT code, 2 runs (55 atoms): 413 to 1,538 s each on 16 vCPUs (AMD EPYC, Intel Xeon 6975P-C).", "PBEsol transmission in our DFT code, 2 runs (55 atoms): 478 to 980 s each on 16 vCPUs (AMD EPYC, AMD EPYC 9755).", "LAK transmission in our DFT code, 2 runs (55 atoms): 448 to 2,894 s each on 16 vCPUs (AMD EPYC, Intel Xeon).", "PBEsol+SOC transmission in our DFT code (55 atoms): 3,460 s on 32 vCPUs (Intel Xeon).", "r²SCAN relaxation of a bicrystal and its third vector, in our DFT code, 4 runs (30 to 60 atoms): 53 to 206 s each on 16 vCPUs (AMD EPYC, Intel Xeon)."]}